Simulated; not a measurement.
{"formula": "CuSO4·H2O", "space_group": "P-1", "property": "infrared spectrum", "method": {"name": "r²SCAN, from the harmonic vibrations at Γ and the Born charges, with those charges from Berry phases, and with the electronic permittivity in HSE06", "program": "dft", "known_error": "In our tests of r²SCAN on 200 measured infrared and Raman lines of 41 crystals, half of the frequencies were within 1.6% and nine in ten within 7%, soft ones worst, but no intensity was compared with a measurement; none of those tests was on a magnet."}, "notes": ["In our tests HSE06's electronic permittivity was 5% below the measured one in MnO, and 7 to 25% below PBEsol+U's in four oxides.", "By symmetry, the optical modes are 24Ag, seen in Raman spectra alone; and 27Au, seen in infrared spectra alone.", "Only a few kinds of bond are examined in naming a mode's motion, so it may also stretch others.", "The lines are at their harmonic, transverse frequencies. Stability away from Γ wasn't calculated. Intensities are areas, averaged over directions and for a mole of the formula as it's written. A relative one has the largest as 100, and is null where symmetry forbids the line. Only the main shares of the kinetic energy are given.", "Harmonic stretches of bonds to H lie several per cent above the real ones.", "The remaining notes are on the crystal's structure and ground state.", "r²SCAN can choose the wrong magnetic order, or give one to a crystal that really has none."], "caution": "The crystal's structure or ground state is in some doubt; see the notes after the results.", "values": {"infrared_active_lines": 27, "strongest_line_cm-1": 3319, "its_intensity_km_per_mol": 1544, "total_intensity_km_per_mol": 7668, "highest_polar_longitudinal_frequency_cm-1": 3491, "lines": [{"frequency_cm-1": 83, "symmetry": "Ag", "relative_intensity": null, "raman_active": true, "kinetic_energy": "O 85%"}, {"frequency_cm-1": 95, "symmetry": "Au", "relative_intensity": 0, "raman_active": false, "kinetic_energy": "Cu 66%, O 32%"}, {"frequency_cm-1": 111, "symmetry": "Au", "relative_intensity": 0, "raman_active": false, "kinetic_energy": "Cu 48%, O 48%"}, {"frequency_cm-1": 115, "symmetry": "Ag", "relative_intensity": null, "raman_active": true, "kinetic_energy": "O 88%", "motion": "turns SO₄ groups"}, {"frequency_cm-1": 130, "symmetry": "Au", "relative_intensity": 4, "raman_active": false, "kinetic_energy": "Cu 52%, O 42%"}, {"frequency_cm-1": 131, "symmetry": "Ag", "relative_intensity": null, "raman_active": true, "kinetic_energy": "O 78%, S 21%", "motion": "shifts SO₄ groups"}, {"frequency_cm-1": 135, "symmetry": "Au", "relative_intensity": 1, "raman_active": false, "kinetic_energy": "Cu 57%, O 42%"}, {"frequency_cm-1": 160, "symmetry": "Ag", "relative_intensity": null, "raman_active": true, "kinetic_energy": "O 75%, S 21%", "motion": "shifts SO₄ groups"}, {"frequency_cm-1": 179, "symmetry": "Au", "relative_intensity": 1, "raman_active": false, "kinetic_energy": "O 65%, Cu 30%"}, {"frequency_cm-1": 193, "symmetry": "Au", "relative_intensity": 2, "raman_active": false, "kinetic_energy": "O 59%, Cu 37%"}, {"frequency_cm-1": 215, "symmetry": "Ag", "relative_intensity": null, "raman_active": true, "kinetic_energy": "O 94%"}, {"frequency_cm-1": 242, "symmetry": "Au", "relative_intensity": 2, "raman_active": false, "kinetic_energy": "O 70%, Cu 18%", "motion": "shifts H₂O groups"}, {"frequency_cm-1": 249, "symmetry": "Ag", "relative_intensity": null, "raman_active": true, "kinetic_energy": "O 89%"}, {"frequency_cm-1": 260, "symmetry": "Ag", "relative_intensity": null, "raman_active": true, "kinetic_energy": "O 85%", "motion": "shifts H₂O groups"}, {"frequency_cm-1": 266, "symmetry": "Au", "relative_intensity": 2, "raman_active": false, "kinetic_energy": "O 55%, Cu 34%"}, {"frequency_cm-1": 282, "symmetry": "Ag", "relative_intensity": null, "raman_active": true, "kinetic_energy": "O 82%"}, {"frequency_cm-1": 291, "symmetry": "Au", "relative_intensity": 11, "raman_active": false, "kinetic_energy": "O 67%, Cu 22%"}, {"frequency_cm-1": 314, "symmetry": "Au", "relative_intensity": 3, "raman_active": false, "kinetic_energy": "O 51%, Cu 39%"}, {"frequency_cm-1": 343, "symmetry": "Au", "relative_intensity": 2, "raman_active": false, "kinetic_energy": "O 48%, Cu 44%", "motion": "stretches Cu–O"}, {"frequency_cm-1": 373, "symmetry": "Ag", "relative_intensity": null, "raman_active": true, "kinetic_energy": "O 91%", "motion": "shifts H₂O groups"}, {"frequency_cm-1": 409, "symmetry": "Ag", "relative_intensity": null, "raman_active": true, "kinetic_energy": "O 99%", "motion": "bends SO₄ groups"}, {"frequency_cm-1": 418, "symmetry": "Au", "relative_intensity": 0, "raman_active": false, "kinetic_energy": "O 95%", "motion": "bends SO₄ groups"}, {"frequency_cm-1": 435, "symmetry": "Au", "relative_intensity": 2, "raman_active": false, "kinetic_energy": "O 68%, Cu 27%", "motion": "shifts H₂O groups"}, {"frequency_cm-1": 486, "symmetry": "Ag", "relative_intensity": null, "raman_active": true, "kinetic_energy": "O 52%, H 44%"}, {"frequency_cm-1": 502, "symmetry": "Au", "relative_intensity": 9, "raman_active": false, "kinetic_energy": "H 74%, O 21%", "motion": "turns H₂O groups"}, {"frequency_cm-1": 522, "symmetry": "Ag", "relative_intensity": null, "raman_active": true, "kinetic_energy": "O 51%, H 48%"}, {"frequency_cm-1": 537, "symmetry": "Au", "relative_intensity": 3, "raman_active": false, "kinetic_energy": "O 75%", "motion": "bends SO₄ groups"}, {"frequency_cm-1": 581, "symmetry": "Au", "relative_intensity": 5, "raman_active": false, "kinetic_energy": "O 81%, S 18%", "motion": "bends SO₄ groups"}, {"frequency_cm-1": 592, "symmetry": "Ag", "relative_intensity": null, "raman_active": true, "kinetic_energy": "O 78%, S 21%", "motion": "bends SO₄ groups"}, {"frequency_cm-1": 607, "symmetry": "Ag", "relative_intensity": null, "raman_active": true, "kinetic_energy": "O 74%, S 24%", "motion": "bends SO₄ groups"}, {"frequency_cm-1": 613, "symmetry": "Au", "relative_intensity": 5, "raman_active": false, "kinetic_energy": "O 71%, S 26%", "motion": "bends SO₄ groups"}, {"frequency_cm-1": 651, "symmetry": "Ag", "relative_intensity": null, "raman_active": true, "kinetic_energy": "O 75%, S 23%", "motion": "bends SO₄ groups"}, {"frequency_cm-1": 663, "symmetry": "Au", "relative_intensity": 11, "raman_active": false, "kinetic_energy": "O 70%, S 24%", "motion": "bends SO₄ groups"}, {"frequency_cm-1": 860, "symmetry": "Au", "relative_intensity": 30, "raman_active": false, "kinetic_energy": "H 85%", "motion": "turns H₂O groups"}, {"frequency_cm-1": 872, "symmetry": "Ag", "relative_intensity": null, "raman_active": true, "kinetic_energy": "H 91%", "motion": "turns H₂O groups"}, {"frequency_cm-1": 913, "symmetry": "Au", "relative_intensity": 16, "raman_active": false, "kinetic_energy": "H 91%", "motion": "turns H₂O groups"}, {"frequency_cm-1": 931, "symmetry": "Ag", "relative_intensity": null, "raman_active": true, "kinetic_energy": "H 88%", "motion": "turns H₂O groups"}, {"frequency_cm-1": 985, "symmetry": "Ag", "relative_intensity": null, "raman_active": true, "kinetic_energy": "O 82%, S 18%", "motion": "stretches S–O"}, {"frequency_cm-1": 988, "symmetry": "Au", "relative_intensity": 20, "raman_active": false, "kinetic_energy": "O 86%", "motion": "stretches S–O"}, {"frequency_cm-1": 1033, "symmetry": "Ag", "relative_intensity": null, "raman_active": true, "kinetic_energy": "O 71%, S 24%", "motion": "stretches S–O"}, {"frequency_cm-1": 1044, "symmetry": "Au", "relative_intensity": 46, "raman_active": false, "kinetic_energy": "O 67%, S 30%", "motion": "stretches S–O antisymmetrically"}, {"frequency_cm-1": 1085, "symmetry": "Au", "relative_intensity": 71, "raman_active": false, "kinetic_energy": "O 58%, S 40%", "motion": "stretches S–O antisymmetrically"}, {"frequency_cm-1": 1112, "symmetry": "Ag", "relative_intensity": null, "raman_active": true, "kinetic_energy": "O 58%, S 42%", "motion": "stretches S–O antisymmetrically"}, {"frequency_cm-1": 1160, "symmetry": "Au", "relative_intensity": 55, "raman_active": false, "kinetic_energy": "O 55%, S 43%", "motion": "stretches S–O antisymmetrically"}, {"frequency_cm-1": 1183, "symmetry": "Ag", "relative_intensity": null, "raman_active": true, "kinetic_energy": "O 54%, S 44%", "motion": "stretches S–O antisymmetrically"}, {"frequency_cm-1": 1646, "symmetry": "Au", "relative_intensity": 15, "raman_active": false, "kinetic_energy": "H 93%", "motion": "bends H₂O groups"}, {"frequency_cm-1": 1654, "symmetry": "Ag", "relative_intensity": null, "raman_active": true, "kinetic_energy": "H 93%", "motion": "bends H₂O groups"}, {"frequency_cm-1": 3319, "symmetry": "Au", "relative_intensity": 100, "raman_active": false, "kinetic_energy": "H 94%", "motion": "stretches O–H"}, {"frequency_cm-1": 3322, "symmetry": "Ag", "relative_intensity": null, "raman_active": true, "kinetic_energy": "H 94%", "motion": "stretches O–H"}, {"frequency_cm-1": 3454, "symmetry": "Ag", "relative_intensity": null, "raman_active": true, "kinetic_energy": "H 94%", "motion": "stretches O–H"}, {"frequency_cm-1": 3454, "symmetry": "Au", "relative_intensity": 80, "raman_active": false, "kinetic_energy": "H 94%", "motion": "stretches O–H"}]}, "structure": {"cell": {"a": 5.002, "b": 5.213, "c": 7.647, "alpha": 110.36, "beta": 107.89, "gamma": 87.95}, "sites": [["Cu", "1a", 0, 0, 0], ["Cu", "1h", 0.5, 0.5, 0.5], ["H", "2i", 0.006, 0.451, 0.6746], ["H", "2i", 0.1915, 0.58, 0.2111], ["S", "2i", 0.3879, 0.0796, 0.7611], ["O", "2i", 0.1493, 0.4635, 0.2787], ["O", "2i", 0.254, 0.1778, 0.918], ["O", "2i", 0.2792, 0.211, 0.6156], ["O", "2i", 0.301, 0.8394, 0.1487], ["O", "2i", 0.338, 0.7768, 0.6746]], "relaxed_in": "r²SCAN", "starting_structure": "a measured one from the Crystallography Open Database"}, "ground_state": {"method": "r²SCAN", "program": "dft", "energy_above_hull_meV_per_atom": 0, "magnetic_order": "antiferromagnetic"}, "notes_on_the_results": {"notes": ["The Born charges, as means over directions and each element's atoms, are 2.15 for Cu, 0.65 for H, 3.95 for S and −1.48 for O. A line's dipole needn't follow from the mean Born charges, since their principal values run from 1.55 to 2.86 for Cu, from 0.29 to 1.27 for H and from −2.99 to −0.84 for O.", "The remaining notes are on the crystal's structure and ground state.", "Without a U, the gap in r²SCAN of a compound with moments on an open d shell can be several times too narrow."]}, "run_times": {"this_property": ["r²SCAN finite-difference Γ-point phonons with their ground state (36 atoms, 60 k-points, spin-polarised): 38 min on 16 vCPUs (AMD EPYC).", "r²SCAN single point with Berry-phase polarisation, 55 runs (36 atoms, 72 k-points, spin-polarised): 34 to 53 s each on 16 vCPUs, summing to 36 min.", "HSE06 single point (36 atoms, 18 k-points, spin-polarised): 47 s on 16 vCPUs (AMD EPYC).", "HSE06 DFPT permittivity and Born charges with their ground state (36 atoms, 18 k-points, further k-points of its own for the field's response, spin-polarised): 6.5 min on 32 vCPUs (AMD EPYC).", "Together these used 24 vCPU-hours."]}}